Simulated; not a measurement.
{"formula": "Y2ZnIn", "space_group": "Fm-3m", "property": "Bader charges", "method": {"name": "r²SCAN, with Bader's analysis of the density", "program": "our DFT code", "known_error": "In our tests on over 100 crystals, our DFT code's and VASP's mean charges of an element differed by 0.01 e in the median, and by about 0.3 e at most, in perchlorates, where our DFT code's match a calculation with all the electrons."}, "notes": ["A Bader charge is not an oxidation state: in a salt it's usually smaller, and in an alloy it also counts how the atoms share the space.", "Our own script averages the atoms' charges, and gives any maximum of the density on a bond between two like atoms of a non-metal or metalloid to those atoms.", "Electrons between the atoms, as in an electride, count as an atom's unless the density has a maximum there."], "structure": {"cell": {"a": 7.341}, "sites": [["Y", "8c", 0.25, 0.25, 0.25], ["Zn", "4a", 0, 0, 0], ["In", "4b", 0.5, 0.5, 0.5]], "relaxed_in": "r²SCAN", "starting_structure": "a calculated one from the Materials Project"}, "values": {"mean_charges_e": {"Y": 1.45, "Zn": -1.16, "In": -1.74}, "mean_basin_volumes_Å3": {"Y": 18.1, "Zn": 27.1, "In": 35.5}}, "ground_state": {"method": "r²SCAN", "program": "our DFT code", "energy_above_hull_meV_per_atom": 38, "magnetic_order": "none"}, "notes_on_the_results": {"notes": ["The remaining notes are on the crystal's structure and ground state.", "Another structure of this formula, one from OQMD in space group P4/mmm, lies 13 meV per atom below the crystal."]}, "run_times": {"this_property": ["Our DFT code, r²SCAN single point with Bader charges (4 atoms, 13×13×13 k-mesh): 9 s on 4 vCPUs (AMD EPYC)."]}}